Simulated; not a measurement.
{"formula": "Na3CeY2O6", "space_group": "C2/m", "property": "Bader charges", "method": {"name": "r²SCAN+U (U = 1 eV on Ce), with Bader's analysis of the density", "program": "our DFT code", "known_error": "In our tests on over 100 crystals, our DFT code's and VASP's mean charges of an element differed by 0.01 e in the median, and by about 0.3 e at most, in perchlorates, where our DFT code's match a calculation with all the electrons."}, "notes": ["A Bader charge is not an oxidation state: in a salt it's usually smaller, and in an alloy it also counts how the atoms share the space.", "Our own script averages the atoms' charges, and gives any maximum of the density on a bond between two like atoms of a non-metal or metalloid to those atoms.", "The remaining notes are on the crystal's structure and ground state.", "In our tests on UO₂, CeO₂ and CeF₃, the gap in r²SCAN+U was about 1 to 3 eV too narrow (against the measured gaps in Chen and Kaltsoyannis, J. Phys. Chem. C 126, 11426, 2022; Lukens et al., Chemical Science, 2023; and Itoh et al., Journal of Luminescence, 2009).", "r²SCAN+U can choose the wrong magnetic order, or give one to a crystal that really has none."], "caution": "The crystal's structure or ground state is in some doubt; see the notes after the results.", "structure": {"cell": {"a": 6.01, "b": 10.418, "c": 5.866, "beta": 109.88}, "sites": [["Na", "2a", 0, 0, 0], ["Na", "4g", 0, 0.3288, 0], ["Ce", "2d", 0, 0.5, 0.5], ["Y", "4h", 0, 0.1665, 0.5], ["O", "4i", 0.2256, 0, 0.7158], ["O", "8j", 0.2439, 0.3272, 0.7141]], "relaxed_in": "r²SCAN+U (U = 1 eV on Ce)", "starting_structure": "a calculated one from the Alexandria database"}, "values": {"mean_charges_e": {"Na": 0.86, "Ce": 2.0, "Y": 2.15, "O": -1.48}, "mean_basin_volumes_Å3": {"Na": 8.7, "Ce": 18.0, "Y": 12.6, "O": 17.2}}, "ground_state": {"method": "r²SCAN+U", "program": "our DFT code", "energy_above_hull_meV_per_atom": 26, "magnetic_order": "ferromagnetic", "kind_of_order_is_decided_in_this_method": false}, "notes_on_the_results": {"notes": ["The remaining notes are on the crystal's structure and ground state.", "The magnetic order is undecided, since the lowest states are too close to rank with confidence.", "The gap depends on the order: in r²SCAN+U and on the same k-points, another state, with opposed spins and no net moment, has a gap that is 0.05 eV wider."]}, "run_times": {"this_property": ["Our DFT code, r²SCAN+U single point with Bader charges (12 atoms, 240 k-points, spin-polarised): 47 s on 16 vCPUs (Intel Xeon)."]}}